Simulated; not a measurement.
{"formula": "YAg2BiSe4", "space_group": "P2/m", "property": "Bader charges", "method": {"name": "r²SCAN, with Bader's analysis of the density", "program": "our DFT code", "known_error": "In our tests on over 100 crystals, our DFT code's and VASP's mean charges of an element differed by 0.01 e in the median, and by about 0.3 e at most, in perchlorates, where our DFT code's match a calculation with all the electrons."}, "notes": ["Sites are numbered by element in the order of the structure's list, and are given only where an element's atoms differ by 0.05 e or more.", "A Bader charge is not an oxidation state: in a salt it's usually smaller, and in an alloy it also counts how the atoms share the space.", "Our own script averages the atoms' charges, and gives any maximum of the density on a bond between two like atoms of a non-metal or metalloid to those atoms.", "The values leave out spin–orbit coupling.", "The remaining notes are on the crystal's structure and ground state.", "r²SCAN puts Cu's and Ag's filled d levels too high, so such a compound's gap is typically 0.6 to 1.1 eV too narrow, and can close.", "With spin–orbit coupling a gap in r²SCAN is usually too narrow, so it needn't be nearer the real one than the gap without."], "structure": {"cell": {"a": 6.96, "b": 4.157, "c": 7.239, "beta": 110.48}, "sites": [["Ag", "1a", 0, 0, 0], ["Ag", "1f", 0, 0.5, 0.5], ["Y", "1e", 0.5, 0.5, 0], ["Bi", "1g", 0.5, 0, 0.5], ["Se", "2m", 0.2512, 0, 0.7543], ["Se", "2n", 0.2436, 0.5, 0.2412]], "relaxed_in": "r²SCAN", "starting_structure": "a calculated one from the Alexandria database"}, "values": {"mean_charges_e": {"Ag": 0.43, "Y": 1.97, "Bi": 1.14, "Se": -0.99}, "charges_of_unlike_sites_e": {"Se1": -1.06, "Se2": -0.91}, "mean_basin_volumes_Å3": {"Ag": 20.0, "Y": 15.4, "Bi": 23.3, "Se": 29.4}}, "ground_state": {"method": "r²SCAN", "program": "our DFT code", "energy_above_hull_meV_per_atom": 25, "magnetic_order": "none"}, "run_times": {"this_property": ["Our DFT code, r²SCAN single point with Bader charges (8 atoms, 200 k-points): 25 s on 4 vCPUs (AMD EPYC)."]}}